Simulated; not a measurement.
{"formula": "TiNbGa2", "space_group": "Amm2", "property": "relaxed structure and formation energy", "method": {"name": "r²SCAN", "program": "dft", "known_error": "On alloys and other crystals with few anions or none in our tests, it missed measured formation enthalpies by 0.05 eV per atom and volumes by 1.5% on average. Its competing phases and elements may have used any of our builds. Put on one zero, their energies agreed within 0.13 meV per atom in nine of ten, but about one magnetic run in fifty ended in another state."}, "notes": ["A learned potential took the relaxation's first steps, and DFT finished it. No distortion of lower symmetry was looked for, except any that an order of spins or orbitals brings, so the crystal may be unstable against one.", "The hull is built from a list of measured and predicted phases of these elements, in the same method. Most of those were relaxed by a learned potential and then loosely by DFT, which in a few left the potential's cell as it was.", "In our tests the cohesive energies of 22 transition metals missed by 0.4 eV per atom on average, and a compound carries its elements' errors in proportion.", "The states at the Fermi level are averaged over about 0.1 eV.", "A label such as Ga1 counts that element's sites, in the structure's order.", "The formation energy is relative to ω-Ti (lower in r²SCAN than its usual form), bcc Nb and α-Ga.", "Our list of phases has no other structure of this formula, so none was compared."], "values": {"formation_energy_eV_per_atom": -0.45, "energy_above_hull_meV_per_atom": 37, "cohesive_energy_eV_per_atom": 4.65, "band_gap_eV": 0.0, "states_at_fermi_level_per_eV_per_atom": 0.57, "unenhanced_sommerfeld_coefficient_mJ_per_K2_per_mol_of_atoms": 1.35, "density_g_per_cm3": 7.12, "volume_Å3_per_atom": 16.34, "magnetic_order": "none", "dimensions_of_bonding": 3, "is_polar": true, "nearest_neighbours_Å": {"Ga–Ga": 2.46, "Ti–Ga": 2.62, "Nb–Ga": 2.64}, "neighbours": {"Ti": "7 Ga (1 at 2.62, 4 at 2.67 and 2 at 2.91 Å) and 4 Nb at 3.22 Å", "Nb": "7 Ga (1 at 2.64, 4 at 2.67 and 2 at 2.90 Å), 6 Ti (4 at 3.22 and 2 at 3.54 Å) and 2 Nb at 3.54 Å", "Ga1": "2 Ga at 2.46 Å, 3 Ti (1 at 2.62 and 2 at 2.91 Å) and 4 Nb at 2.67 Å", "Ga2": "2 Ga at 2.46 Å, 3 Nb (1 at 2.64 and 2 at 2.90 Å) and 4 Ti at 2.67 Å"}, "shortest_distances_of_other_pairs_Å": {"Ti–Ti": 3.54}, "lowest_mixture_of_other_formulas": [{"formula": "Nb3Ga2", "space_group": "P4/mbm", "share_of_atoms": 0.417, "formation_energy_eV_per_atom": -0.449, "structure_is_from": "the Materials Project"}, {"formula": "Ti2Ga3", "space_group": "P4/m", "share_of_atoms": 0.417, "formation_energy_eV_per_atom": -0.507, "structure_is_from": "the Materials Project"}, {"formula": "TiGa", "space_group": "P4/mmm", "share_of_atoms": 0.167, "formation_energy_eV_per_atom": -0.527, "structure_is_from": "the Materials Project"}], "energy_above_that_mixture_meV_per_atom": 37}, "structure": {"cell": {"a": 3.746, "b": 3.54, "c": 9.855}, "sites": [["Ti", "2a", 0, 0, 0], ["Nb", "2b", 0.5, 0, 0.3048], ["Ga", "2a", 0, 0, 0.7343], ["Ga", "2b", 0.5, 0, 0.5724]], "relaxed_in": "r²SCAN", "before_relaxation": {"source": "a calculated one from the Alexandria database", "space_group": "Amm2", "cell": {"a": 3.803, "b": 3.502, "c": 9.989}, "sites": [["Ti", "2a", 0, 0, 0], ["Nb", "2b", 0.5, 0, 0.3106], ["Ga", "2a", 0, 0, 0.7365], ["Ga", "2b", 0.5, 0, 0.5758]]}}, "notes_on_the_results": {"notes": ["No lower state came from starting with parallel or opposed spins."]}, "run_times": {"relaxation_and_ground_state": ["The learned potential PET-MAD, first guess at the structure, which DFT may not use (4 atoms): 12 s on 4 vCPUs (AMD EPYC).", "r²SCAN single point, 12 runs: from 6 s (4 atoms, 540 k-points, light settings) to 31 s (8 atoms, 240 k-points, spin-polarised, light settings) on 4 vCPUs (Intel Xeon), summing to 3.3 min.", "r²SCAN relaxation (4 atoms, 576 k-points, 5 steps): 18 s on 4 vCPUs (Intel Xeon).", "r²SCAN relaxation (4 atoms, 3,234 k-points, 5 steps): 22 s on 16 vCPUs (Intel Xeon).", "r²SCAN single point with band energies (4 atoms, 672 k-points, bands at 532 k-points): 24 s on 4 vCPUs (Intel Xeon).", "Together these used 23 vCPU-minutes."]}}